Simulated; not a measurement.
{"formula": "La2MoO6", "space_group": "I-42m", "property": "point defect", "of": {"defect": "La vacancy"}, "method": {"name": "r²SCAN supercell at one k-point, searched from several starting structures in PBEsol, corrected for its size, and set against HSE06's band edges", "program": "VASP 6.6.1, with our DFT code for the band edges and the permittivity, and pydefect 0.10.1 for the correction", "known_error": "This sort of defect wasn't checked systematically, but donors' levels deeper than 0.1 eV were 0.4 eV from measured ones on average, and anion vacancies' 0.6 eV; formation energies were 0.5 eV off for Schottky and Frenkel pairs, nearly all in halides, and a like calculation of neutral oxygen vacancies was 0.8 eV off."}, "notes": ["Charges from +3 to −3 were calculated, in a supercell of 54 atoms whose images lie 9.6 Å apart. There, at one mean-value k-point, away from Γ, VASP relaxed 21 defect structures with PBEsol, and then, with r²SCAN, the best at each charge that the defect held. A relaxation stops, often at its first step in the second functional, once it is predicted to gain under 4 meV more in the first or 8 meV in the second, and that gain is counted. One that runs out of steps may have up to 50 meV left. The size correction (after Kumagai and Oba) uses a static permittivity of 11.4 to 16.6 by axis.", "The remaining notes are on the crystal's structure and ground state.", "A real form can lie above another if it is made at high pressure or temperature. DFT can also misrank two forms, as r²SCAN puts rutile above anatase, and hcp Co above bcc.", "In a wide-gap oxide of Ti, V, Nb, Ta, Mo or W, the gap in r²SCAN is typically 0 to 15% below the measured edge of absorption, by our tests."], "caution": "Some of these results are doubtful; see the notes after them.", "values": {"stable_charges": null, "transition_levels": null, "formation_energy_with_fermi_level_at_valence_band_top_eV": null, "formation_energy_with_fermi_level_in_mid_gap_eV": null}, "structure": {"cell": {"a": 4.289, "c": 16.211}, "sites": [["La", "4e", 0, 0, 0.3202], ["Mo", "2a", 0, 0, 0], ["O", "4d", 0, 0.5, 0.25], ["O", "8i", 0.231, 0.231, 0.0662]], "relaxed_in": "r²SCAN", "starting_structure": "a calculated one from the Materials Project"}, "ground_state": {"method": "r²SCAN", "program": "our DFT code", "energy_above_hull_meV_per_atom": 84, "magnetic_order": "none"}, "notes_on_the_results": {"notes": ["The band edges are HSE06's, by our DFT code, 5.0 eV apart. Aligned by the mean electrostatic potential, HSE06's valence-band top lies 0.65 eV below r²SCAN's, and its conduction-band bottom 0.39 eV above r²SCAN's, whose gap is 3.96 eV with the supercell's settings. Unless it is said below, a deep level stays put while those edges move, so its depth changes by that edge's shift.", "The defect's levels aren't settled, since at a charge of +1, 0 and −1 the whole cell rearranged. Started from the same rearrangement, the perfect supercell gains nothing that matters in PBEsol, so the rearrangement is the defect's own, and reaches too far for this cell.", "The study goes on without counting those runs of the defect, so none of the numbers below is settled. That leaves no calculated state at a charge of +1, 0 and −1, though one there may be stable. It may lie far lower, so any formation energy below may be far too high, and any charge beyond those that were calculated is a guess. As the Fermi level rises through the gap, the defect's charge goes from 0 to −1, then −2, then −3. (0/−1) isn't settled: at a charge of 0, a state that holds its hole may be missing. (−1/−2) isn't settled: at a charge of −1, a state that holds its hole may be missing. (−2/−3) lies 1.81 eV above the valence-band top and 3.20 eV below the conduction-band bottom: its hole traps itself on a single O (one with 3 La neighbours). That comes from the closed shell's own orbital, counted from the band edge, which avoids the self-interaction that spreads such a carrier. This level moves with that edge, so HSE06's shift is no part of its depth. It isn't known whether the defect can turn positive.", "At a charge of −3, its 6 nearest O (at first 2.43 to 2.46 Å away) move by 0.1 to 0.4 Å outwards. At a charge of −2 the defect has the trapped hole. 81% of its orbital is on one O. The O's 3 bonds to La, of 2.30 Å, lengthen by between 0.17 and 0.20 Å. The O moves 0.19 Å relative to those neighbours.", "Formation energy, not settled: 3.44 eV with the Fermi level in mid-gap (8.75 eV or less at the valence-band top and −4.07 eV at the conduction-band bottom), under the conditions of growth that favour the defect most, with a chemical potential, counted from the element at 0 K, of −7.65 eV for La, in equilibrium with O₂ gas at 1000 K and 1 bar, solid La₆MoO₁₂ from Alexandria and solid La₂Mo₂O₉ (structure by analogy). Under the conditions that favour it least, it costs 1.25 eV more. Where the energy is below zero, the defect would form until it had moved the Fermi level. These energies put the crystal 28 meV per atom above its competing phases of other formulas, which is within the functional's error, so it is taken as level with them, which narrows the chemical potentials' range or fixes them.", "At a charge of −2 the defect can capture an electron from the conduction-band bottom, which frees 3.20 eV. Its luminescence isn't settled, since its levels aren't, so these numbers are only for information. The atoms then move, by 3.9 amu^½ Å in mass-weighted distance, and give 1.23 eV to phonons, so the emission peaks at 1.97 eV. Of that relaxation, 0.40 eV is the correction for the cell's size, mostly for the ions' polarisation beyond it. The motion and its forces are only those within the cell. By the forces that set off that motion, the phonons' mean energy is 39 meV, and so the Huang–Rhys factor is 32. That makes the band 0.52 eV wide at half its height in the cold, and 0.65 eV at 300 K. The two states' parabolas cross 0.79 eV up, which is the classical barrier to capture without light. Any error in HSE06's gap passes into these energies.", "At a charge of +3, +2, +1, 0 and −1 at least one starting structure didn't settle, or rearranged the whole cell, and is left out. At a charge of −1 or above, the vacancy's holes can bond the anions around it in many ways. So further starting structures brought those anions together, or moved one towards the empty site. The most promising new structures, if any, were also relaxed in r²SCAN, and count where it finds them clearly lower. A still lower one isn't ruled out.", "These further numbers aren't settled. States at a charge of +1, 0 and −1 aren't counted, since the whole cell rearranged. If they are counted, then by r²SCAN's own states, at +1, 0, −1, −2 and −3, without the trapped one, (0/−3) lies 2.31 eV above the valence-band top, the metastable (0/−1) lies 2.39 eV above the valence-band top, the metastable (−1/−2) lies 1.14 eV below the conduction-band bottom, the uncounted state at a charge of +1 misses being stable by 0.12 eV and the uncounted state at a charge of −1 misses being stable by 0.07 eV. A carrier in a wide orbital is counted from its band edge there, and moves with it from r²SCAN to HSE06. The energy of so spread a hole depends on the cell. At its one k-point, the perfect crystal's highest filled level lies 0.01 eV below the valence-band top.", "The remaining notes are on the crystal's structure and ground state.", "The crystal lies 84 meV per atom above another structure of this formula, one from the Materials Project in space group I4_1/acd."]}, "run_times": {"this_property": ["Our DFT code, r²SCAN single point (9 atoms, 64 k-points): 7 s on 4 vCPUs (AMD EPYC).", "Our DFT code, HSE06 single point with band energies (9 atoms, 75 k-points, bands at 5 k-points): 48 s on 16 vCPUs (Intel Xeon).", "Our DFT code, r²SCAN single point with band energies (9 atoms, 147 k-points, bands at 4 k-points): 6 s on 4 vCPUs (AMD EPYC).", "Our DFT code, r²SCAN DFPT Γ-point phonons, permittivity and Born charges with their ground state (9 atoms, 64 k-points, further k-points of its own for the field's response): 13 s on 16 vCPUs (AMD EPYC).", "pydefect, finite-size charge corrections, 38 runs: 2 to 5 s each on 4 vCPUs, summing to 88 s.", "Its runs, timed or not, include those on the perfect crystal, and any on an element, but not those behind its hull of competing phases."]}}